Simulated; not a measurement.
{"formula": "K2SrHgF8", "space_group": "P2/m", "property": "effective masses", "method": {"name": "r²SCAN without spin–orbit coupling or phonons, as the bare bands' conductivity masses, averaged over each edge's carriers at 300 K", "program": "The DFT code and BoltzTraP2 26.3.1"}, "notes": ["A carrier's mass is the harmonic mean over directions.", "The distance to the next band is the least at one k-point, among the states within 0.1 eV of the edge.", "A density-of-states mass is that of one band with both spins which would hold as many carriers.", "The moments are held in their order, which a real crystal may have lost at 300 K. Another order, even of nearly the same energy, can halve or double a heavy mass.", "Values are capped at 50 mₑ. A heavier mass is only rough, and the interpolation's noise can make it far too light.", "Coordinates of k are in the reciprocal axes of the conventional cell.", "The remaining notes are on the crystal's structure and ground state.", "r²SCAN can choose the wrong magnetic order, or give one to a crystal that really has none."], "caution": "Some of these results are doubtful; see the notes after them.", "structure": {"cell": {"a": 4.114, "b": 7.902, "c": 6.133, "beta": 95.8}, "sites": [["K", "2i", 0, 0.2518, 0], ["Sr", "1g", 0.5, 0, 0.5], ["Hg", "1h", 0.5, 0.5, 0.5], ["F", "2m", 0.023, 0, 0.7309], ["F", "2n", 0.0678, 0.5, 0.2945], ["F", "4o", 0.4438, 0.2853, 0.7062]], "relaxed_in": "r²SCAN", "starting_structure": "a calculated one from the Alexandria database"}, "values": {"electron_mass_mₑ": 14, "electron_masses_by_direction_mₑ": {"along b": 11, "at 15° from c": 11, "at 15° from the normal to the bc plane": 35}, "electron_density_of_states_mass_mₑ": 8.1, "effective_density_of_conduction_states_at_300_K_per_cm3": 5.8e+20, "conduction_bottom_at": "zone-boundary point k = (0, 0.5, 0.5)", "distance_to_the_next_conduction_band_of_its_spin_eV": 0.32, "distance_to_the_conduction_bottom_of_the_other_spin_eV": 4.68, "hole_mass_mₑ": 5.7, "hole_masses_by_direction_mₑ": {"along c": 2.1, "normal to the bc plane": 22, "along b": "over 50"}, "hole_density_of_states_mass_mₑ": 7.9, "effective_density_of_valence_states_at_300_K_per_cm3": 5.6e+20, "valence_top_at": "Γ", "distance_to_the_next_valence_band_of_its_spin_eV": 0.08, "distance_to_the_valence_top_of_the_other_spin_eV": 0.04}, "ground_state": {"method": "r²SCAN", "program": "dft", "energy_above_hull_meV_per_atom": 71, "magnetic_order": "ferromagnetic", "kind_of_order_is_decided_in_this_method": false}, "notes_on_the_results": {"notes": ["Holes, whose edge lies at Γ: 2.06 mₑ along c, 22.1 normal to the bc plane and 2400 along b, with a harmonic mean of 5.65. Their density-of-states mass, that of one band with both spins which would hold as many carriers as all their valleys do, is 7.94 mₑ. At the edge's own wavevector, the next band of its spin lies 0.34 eV lower. Among the states within 0.1 eV of the edge, that vertical distance falls to about 0.08 eV. The other spin's edge lies about 0.04 eV lower.", "The gap of these bands, 0.44 eV, is well under HSE06's, 1.45, so their edges may be other states than the real ones, or have other shapes.", "The remaining notes are on the crystal's structure and ground state.", "The magnetic order is undecided, since the lowest states are too close to rank with confidence.", "In r²SCAN, a gap as narrow as this crystal's is often half the real one, or less."], "on_the_method": {"known_error": "We have no test on magnets or on bands as narrow as its electrons' and holes', whose masses depend strongly on the functional, and whose real carriers often hop as small polarons."}}, "run_times": {"this_property": ["r²SCAN single point with band energies, 5 runs (12 atoms, 192 k-points, spin-polarised): from 19 s to 32 s (both of those: bands at 320 k-points) on 16 vCPUs (Intel Xeon), summing to 2.1 min.", "BoltzTraP2, band interpolation and Boltzmann transport (12 atoms, 11 bands, 352 irreducible k-points): 6 s on 4 vCPUs (AMD EPYC).", "Together these used 34 vCPU-minutes."]}}